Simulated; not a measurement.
{"formula": "Cu3VSe4", "space_group": "P-43m", "property": "point defect", "of": {"defect": "As on Se's site"}, "method": {"name": "HSE06 supercell at one k-point, with the atoms held where r²SCAN left them after a search in PBEsol, and corrected for its size", "program": "VASP 6.6.1, with our DFT code for the band gap and the permittivities, and pydefect 0.10.1 for the correction", "known_error": "Only two deep acceptors' levels were checked, which were 0.06 and 0.13 eV deeper than measured."}, "notes": ["Charges from +1 to −1 were calculated, in a supercell of 48 atoms whose images lie 9.7 Å apart. There, at one mean-value k-point, away from Γ, VASP relaxed nine defect structures with PBEsol, and then, with r²SCAN, the best at each charge that the defect held. A relaxation stops, often at its first step in the second functional, once it is predicted to gain under 4 meV more in the first or 8 meV in the second, and that gain is counted. One that runs out of steps may have up to 50 meV left. The size correction (after Kumagai and Oba) uses a static permittivity of 8.1.", "Each charge's spin was chosen at a k-point that splits degenerate levels, and in PBEsol unless another came close there, so a higher one may be the true one. Only the nearest neighbours are listed, so longer bonds may be left out.", "The remaining notes are on the crystal's structure and ground state.", "r²SCAN puts Cu's and Ag's filled d levels too high, so such a compound's gap is typically 0.6 to 1.1 eV too narrow, and can close."], "caution": "Some of these results are doubtful; see the notes after them.", "structure": {"cell": {"a": 5.582}, "sites": [["Cu", "3c", 0, 0.5, 0.5], ["V", "1b", 0.5, 0.5, 0.5], ["Se", "4e", 0.2573, 0.2573, 0.2573]], "relaxed_in": "r²SCAN", "starting_structure": "a calculated one from the Materials Project"}, "values": {"host_band_gap_eV": 1.73, "stable_charges": [0, -1], "further_charges_may_be_stable": true, "transition_levels": [{"charges": "0/-1", "above_valence_band_eV": null, "below_conduction_band_eV": null}]}, "ground_state": {"method": "r²SCAN", "program": "our DFT code", "energy_above_hull_meV_per_atom": 0, "magnetic_order": "none"}, "notes_on_the_results": {"notes": ["VASP then ran HSE06 on three of the defect's structures and on the perfect cell, with the atoms held. Those are the states that were stable in r²SCAN or might become so, and the hybrid hasn't tested any other charge. The valence-band top is the perfect cell's highest level, moved by r²SCAN's step from its k-point to the true top, and the gap of 1.7 eV is HSE06's by our DFT code.", "A carrier is widely spread in the hybrid. In so small a cell its exchange with itself and the size correction then make its level too deep, so that isn't settled. In our tests such acceptors came out 0.15 to 0.35 eV deeper than measured.", "A charge of +1 isn't counted, since its last carriers are probably the band's own, which only so small a cell holds near the defect.", "As the Fermi level rises through the gap, the defect's charge seems to go from +1 to 0, then −1. (+1/0) isn't settled, and came out 0.06 eV above the valence-band top and 1.67 eV below the conduction-band bottom. (0/−1) isn't settled, and came out 0.60 eV above the valence-band top and 1.13 eV below the conduction-band bottom.", "Counting from the valence-band top, the study from r²SCAN's energies, in the same gap, has (+1/0) at 0.30 eV; (0/−1) at 0.31 eV. Not all of that study's levels are settled.", "At a charge of −1, it has 1 V at 2.35 Å and 3 Cu at 2.37 Å, where Se had 1 V at 2.35 Å and 3 Cu at 2.39 Å. At a charge of 0, with one unpaired electron and 45% of the atoms' spin on one As, two Cu, one Se and one V, it has 3 Cu at 2.35 to 2.40 Å and 1 V at 2.36 Å, where Se had 1 V at 2.35 Å and 3 Cu at 2.39 Å. At a charge of +1, with two unpaired electrons and 44% of the atoms' spin on one As, one V, three Cu and one Se, it has 1 V at 2.36 Å and 3 Cu at 2.38 Å, where Se had 1 V at 2.35 Å and 3 Cu at 2.39 Å.", "At a charge of +1 a carrier has a wide orbital, which in so small a cell gains up to 0.13 eV too much by exchange with itself, so it may be bound that much less."]}, "run_times": {"this_property": ["Our DFT code, r²SCAN single point (8 atoms, 54 k-points): 7 s on 4 vCPUs (AMD EPYC).", "Our DFT code, HSE06 single point with band energies (8 atoms, 5×5×5 k-mesh, bands at 4 k-points): 63 s on 16 vCPUs (AMD EPYC).", "Our DFT code, r²SCAN single point with band energies (8 atoms, 108 k-points, bands at 4 k-points): 13 s on 4 vCPUs (Intel Xeon).", "Our DFT code, r²SCAN DFPT Γ-point phonons, permittivity and Born charges with their ground state (8 atoms, 128 k-points, further k-points of its own for the field's response): 59 s on 4 vCPUs (AMD EPYC 9R45).", "pydefect, finite-size charge corrections, 12 runs: 2 to 4 s each on 4 vCPUs, summing to 35 s.", "Its runs, timed or not, include those on the perfect crystal, and the semilocal search for the defect's structures."]}}